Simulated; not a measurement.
{"formula": "Rb6InP3S14", "space_group": "C2/c", "property": "point defect", "of": {"defect": "S vacancy", "site": ["S", "8f", 0.0428, 0.4803, 0.1288]}, "method": {"name": "HSE06 supercell at one k-point, with the atoms held where r²SCAN+rVV10 left them after a search in PBEsol, and corrected for its size", "program": "VASP 6.6.1, with our DFT code for the band gap and the permittivities, and pydefect 0.10.1 for the correction", "known_error": "Seven anion vacancies' levels were 0.5 eV from measured ones on average."}, "notes": ["Only the nearest neighbours are listed, so longer bonds may be left out.", "The remaining notes are on the crystal's structure and ground state.", "The gap in r²SCAN+rVV10 is typically 20 to 30% too narrow, by our tests."], "caution": "Some of these results are doubtful; see the notes after them.", "values": {"host_band_gap_eV": 3.06, "stable_charges": [0, -2], "further_charges_may_be_stable": true, "transition_levels": [{"charges": "0/-2", "above_valence_band_eV": 2.65, "below_conduction_band_eV": 0.41}]}, "structure": {"cell": {"a": 19.552, "b": 10.961, "c": 12.952, "beta": 107.24}, "sites": [["Rb", "8f", 0.0932, 0.118, 0.0877], ["Rb", "8f", 0.1171, 0.3183, 0.4891], ["Rb", "8f", 0.215, 0.1143, 0.852], ["In", "4e", 0, 0.632, 0.25], ["P", "4e", 0, 0.943, 0.25], ["P", "8f", 0.1938, 0.4678, 0.8294], ["S", "8f", 0.0435, 0.1756, 0.66], ["S", "8f", 0.0428, 0.4803, 0.1288], ["S", "8f", 0.075, 0.0473, 0.3519], ["S", "8f", 0.1257, 0.3921, 0.239], ["S", "8f", 0.1302, 0.3747, 0.9052], ["S", "8f", 0.2325, 0.3621, 0.7343], ["S", "8f", 0.233, 0.0707, 0.5667]], "relaxed_in": "r²SCAN+rVV10", "starting_structure": "a measured one from the Crystallography Open Database"}, "ground_state": {"method": "r²SCAN+rVV10", "program": "our DFT code", "energy_above_hull_meV_per_atom": 0, "magnetic_order": "none"}, "notes_on_the_results": {"notes": ["From another starting structure this defect rearranged the whole cell, so a lower form exists, its energies are upper limits, and its levels may be wrong.", "Charges from +2 to −2 were calculated, in a supercell of 48 atoms whose images lie 11.0 Å apart. There, at one mean-value k-point, away from Γ, VASP relaxed eleven defect structures with PBEsol, and then, with r²SCAN+rVV10, the best at each charge that the defect held. A relaxation stops, often at its first step in the second functional, once it is predicted to gain under 4 meV more in the first or 8 meV in the second, and that gain is counted. One that runs out of steps may have up to 50 meV left. The size correction (after Kumagai and Oba) uses a static permittivity of 6.1 to 8.3 by axis. Of three sites it is on the one that is lowest at a charge of 0, by 0.00 and 0.89 eV in PBEsol. Its other charges were started only there, and on another site its levels may differ. Of the seven sites that S has, only three were calculated.", "VASP then ran HSE06 on three of the defect's structures and on the perfect cell, with the atoms held. Those are the states that were stable in r²SCAN or might become so, and the hybrid hasn't tested any other charge. The valence-band top is the perfect cell's highest level, moved by r²SCAN's step from its k-point to the true top, and the gap of 3.1 eV is HSE06's by our DFT code.", "As the Fermi level rises through the gap, the defect's charge goes from 0 to −2. (0/−2) lies 2.65 eV above the valence-band top and 0.41 eV below the conduction-band bottom. It takes more than one electron at once, but there the charge −1 lies 0.04 eV higher, so near that a negative U isn't shown. No positive state was found to be stable in the gap.", "Counting from the valence-band top, the study from r²SCAN+rVV10's energies, in the same gap, has (0/−1) at 2.58 eV; (−1/−2) at 2.61 eV.", "At a charge of 0, one S atom nearby moves 1.1 Å, to lie between two empty sites, and then has 1 P at 2.10 Å. At a charge of −2, its nearest S (at first 2.06 Å away) moves about 0.2 Å inwards.", "In the study in r²SCAN, the last electron at a charge of −2 is bound hardly more deeply, if at all, than one that traps itself in the perfect crystal, which gains 0.66 eV with its self-interaction avoided. So it may belong or pass to the host, and that charge may not be stable. HSE06 often makes so wide a gap too narrow, by a few tenths of an eV or, in the widest, by over 2 eV, so levels may lie further from one edge or both than is given, and one just inside the true gap may be missed.", "The remark that a lower form exists rests on a run at a charge of +4, beyond the charges that were calculated here. So a further charge may be stable, but that doesn't show a lower form at any of these."]}, "run_times": {"this_property": ["Our DFT code, r²SCAN single point, 2 runs (48 atoms): 12 s (15 k-points) and 24 s (30 k-points) on 16 vCPUs (AMD EPYC).", "Our DFT code, r²SCAN single point with band energies, 4 runs (48 atoms): from 16 s (15 k-points, bands at 6 k-points) to 37 s (18 k-points, bands at 4 k-points) on 16 vCPUs, summing to 1.8 min.", "Our DFT code, HSE06 single point with band energies (48 atoms, 4 k-points, bands at 1 k-point): 5.2 min on 32 vCPUs (Intel Xeon).", "Our DFT code, r²SCAN DFPT Γ-point phonons, permittivity and Born charges with their ground state (48 atoms, 15 k-points, further k-points of its own for the field's response): 9.5 min on 16 vCPUs (Intel Xeon).", "pydefect, finite-size charge corrections, 12 runs: 2 s each on 4 vCPUs, summing to 24 s.", "Its runs, timed or not, include those on the perfect crystal, and the semilocal search for the defect's structures."]}}